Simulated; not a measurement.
{"formula": "SrGe2O5", "space_group": "C2/c", "property": "lattice thermal conductivity", "of": {"temperature_K": 300}, "method": {"name": "the phonons' Boltzmann equation by relaxation times, with three-phonon and isotope scattering, and wave-like tunnelling between branches, on forces from r²SCAN", "program": "The DFT code and phono3py 4.13, with our own scripts for the force constants", "known_error": "In our tests near 300 K, some in PBEsol, crystals that were too anharmonic for this method or had imaginary modes came out at 0.3 to 4 times the measured value."}, "notes": ["The crystal is taken as perfectly ordered, and any mixing of its elements on one kind of site, as in a solid solution, would usually lower the conductivity, and greatly if their masses differ widely.", "An element's sites are numbered in the order in which the structure lists them.", "Wavevectors q are in the reciprocal axes of the conventional cell.", "The remaining notes are on the crystal's structure and ground state.", "The gap in r²SCAN is typically 20 to 30% too narrow, by our tests."], "caution": "Some of these results are doubtful; see the notes after them.", "values": {"conductivity_W_per_m_K": null}, "structure": {"cell": {"a": 6.701, "b": 8.995, "c": 6.923, "beta": 112.67}, "sites": [["Sr", "4e", 0, 0.3352, 0.25], ["Ge", "4a", 0, 0, 0], ["Ge", "4e", 0, 0.6918, 0.25], ["O", "4e", 0, 0.063, 0.25], ["O", "8f", 0.1008, 0.1963, 0.6], ["O", "8f", 0.1957, 0.4279, 0.9248]], "relaxed_in": "r²SCAN", "starting_structure": "a guess, made by putting other elements into another crystal's structure, and relaxing or resizing it with learned potentials"}, "ground_state": {"method": "r²SCAN", "program": "dft", "energy_above_hull_meV_per_atom": 11, "magnetic_order": "none"}, "notes_on_the_results": {"notes": ["The conductivity isn't settled, since the fitted force constants give imaginary phonons, among them a long sound wave of 8i cm⁻¹ at q = (0, 1/5, 0) (in the Brillouin zone of C2/c), moving the atoms mostly along c, with 42% of its kinetic energy on Ge (21% on Ge2 and 21% on Ge1), 33% on Sr and 25% on O (10% on O2), which may be the fit's error or a real instability.", "With the imaginary modes simply left out, phono3py gives 5.2 W/(m K) at 300 K, as a mean over directions, with principal values from 4.4 to 6.2. That is by relaxation times and tunnelling, and without four-phonon scattering. It may be far off, and counts as no value. In our test in DFT, five real crystals with modes of up to 110i cm⁻¹ came out at 0.3 to 1.9 times their measured conductivities.", "A separate calculation of its harmonic spectrum, by frozen waves, found no imaginary mode at its own wavevectors."]}, "run_times": {"this_property": ["Drawing of randomly displaced supercells: 3 s on 4 vCPUs (AMD EPYC).", "r²SCAN single point, 70 runs: from 9 s (80 atoms, 4 k-points) to 26 s (80 atoms, 12 k-points) on 16 vCPUs (AMD EPYC), summing to 15 min.", "r²SCAN single point, 20 runs: from 19 s (48 atoms, 2×2×2 k-mesh) to 35 s (80 atoms, 3 k-points) on 4 vCPUs (AMD EPYC), summing to 9.0 min.", "r²SCAN DFPT permittivity and Born charges with their ground state (16 atoms, 48 k-points, further k-points of its own for the field's response): 18 s on 16 vCPUs (AMD EPYC).", "phono3py, harmonic phonons, after a fit of force constants to given forces (16 atoms, 490 q-points): 70 s on 16 vCPUs (AMD EPYC).", "phono3py, phonon Boltzmann transport by relaxation times with three-phonon scattering, after a fit of force constants to given forces (16 atoms, 490 q-points): 4.5 min on 16 vCPUs (AMD EPYC).", "Together these used 6.1 vCPU-hours."]}}